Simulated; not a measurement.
{"formula": "SbI3", "space_group": "R-3", "property": "point defect", "of": {"defect": "F on I's site"}, "method": {"name": "r²SCAN+rVV10 supercell at one k-point, searched from several starting structures in PBEsol, corrected for its size, and set against HSE06's band edges", "program": "VASP 6.6.1, with our DFT code for the band edges and the permittivity, and pydefect 0.10.1 for the correction"}, "notes": ["Charges from +2 to −2 were calculated, in a supercell of 48 atoms whose images lie 13.3 Å apart. There, at one mean-value k-point, away from Γ, VASP relaxed 17 defect structures with PBEsol, and then, with r²SCAN+rVV10, the best at each charge that the defect held. A relaxation stops, often at its first step in the second functional, once it is predicted to gain under 4 meV more in the first or 8 meV in the second, and that gain is counted. One that runs out of steps may have up to 50 meV left. The size correction (after Kumagai and Oba) uses a static permittivity of 7 to 22 by axis.", "An electron that might trap itself beside it wasn't sought. Only the nearest neighbours are listed, so longer bonds may be left out.", "The remaining notes are on the crystal's structure and ground state.", "The gap of a halide in r²SCAN+rVV10 is typically 25 to 35% too narrow, by our tests.", "With spin–orbit coupling a gap in r²SCAN+rVV10 is usually too narrow, so it needn't be nearer the real one than the gap without."], "caution": "Some of these results are doubtful; see the notes after them.", "structure": {"cell": {"a": 7.424, "c": 20.703}, "sites": [["Sb", "6c", 0, 0, 0.1683], ["I", "18f", 0.0058, 0.3366, 0.919]], "relaxed_in": "r²SCAN+rVV10", "starting_structure": "a measured one from the Crystallography Open Database"}, "values": {"stable_charges": null, "transition_levels": null, "formation_energy_with_fermi_level_at_valence_band_top_eV": null, "formation_energy_with_fermi_level_in_mid_gap_eV": null}, "ground_state": {"method": "r²SCAN+rVV10", "program": "our DFT code", "energy_above_hull_meV_per_atom": 0, "magnetic_order": "none"}, "notes_on_the_results": {"notes": ["The band edges are HSE06's, by our DFT code, 2.6 eV apart. Aligned by the mean electrostatic potential, HSE06's valence-band top lies 0.23 eV below r²SCAN+rVV10's, and its conduction-band bottom 0.14 eV above r²SCAN+rVV10's, whose gap is 2.25 eV with the supercell's settings. These values leave out spin–orbit coupling, which narrows the ground state's gap by 0.41 eV. Unless it is said below, a deep level stays put while those edges move, so its depth changes by that edge's shift.", "The defect's levels aren't settled, since the search for a trapped hole found only one that has at most a quarter of its orbital on any one atom, and whose depth this method can't give.", "What follows is what came out all the same, and none of it is settled. As the Fermi level rises through the gap, the defect's charge goes from 0 to −2. (0/−2) lies 1.59 eV above the valence-band top and 1.02 eV below the conduction-band bottom. It takes more than one electron at once (negative U), and there the charge −1 lies 0.37 eV higher.", "At a charge of 0, it has 2 Sb at 2.24 to 2.28 Å, where I had 2 Sb at 3.00 to 3.07 Å, and lies 1.1 Å off the site. At a charge of −2, it has 1 Sb at 1.97 Å, where I had 2 Sb at 3.00 to 3.07 Å (of which 1 Sb is now 3.70 Å away), and lies 0.9 Å off the site, and one Sb atom has moved 1.0 Å towards the defect's site.", "Formation energy, not settled: 0.69 eV with the Fermi level in mid-gap (0.69 eV at the valence-band top and −1.36 eV at the conduction-band bottom), with chemical potentials, counted from the elements at 0 K, of −3.35 eV for F and −0.49 eV for I, in equilibrium with elemental Sb and solid SbF₃ from the Materials Project. By these energies the crystal can't form from I₂ at 1000 K and 1 bar (−1.06 eV for I), so the growth that needs the least of that gas is taken, whether or not it is the best. Where the energy is below zero, the defect would form until it had moved the Fermi level.", "At a charge of −1 the defect can capture an electron from the conduction-band bottom, which frees 1.40 eV. Its luminescence isn't settled, since its levels aren't, so these numbers are only for information. The atoms then move, by 7.4 amu^½ Å in mass-weighted distance, and give 0.65 eV to phonons, so the emission peaks at 0.74 eV. Of that relaxation, 0.15 eV is the correction for the cell's size, mostly for the ions' polarisation beyond it. The motion and its forces are only those within the cell. By the forces that set off that motion, the phonons' mean energy is 15 meV, and so the Huang–Rhys factor is 44. That makes the band 0.23 eV wide at half its height in the cold, and 0.44 eV at 300 K. The two states' parabolas cross 0.21 eV up, which is the classical barrier to capture without light. Any error in HSE06's gap passes into these energies. This capture is at the level (−1/−2), 1.22 eV above the valence-band top and 1.40 eV below the conduction-band bottom. That isn't among the levels above, since the state at a charge of −1 misses being stable by 0.37 eV where it comes nearest. In that state, with one unpaired electron and 67% of the atoms' spin on two Sb and one I, it has 1 Sb at 1.96 Å, where I had 2 Sb at 3.00 to 3.07 Å (of which 1 Sb is now 3.59 Å away), and lies 0.9 Å off the site, and one Sb atom has moved 0.8 Å towards the defect's site.", "These further numbers aren't settled. At a charge of +1 the search for a trapped hole found one that is bound by 0.26 eV, but only 22% of it lies on its leading atom. The distortion that traps the hole costs 0.36 eV, so that its light would peak at 2.00 eV."], "on_the_method": {"known_error": "This sort of defect wasn't checked systematically, but donors' levels deeper than 0.1 eV were 0.4 eV from measured ones on average, and anion vacancies' 0.6 eV; formation energies were 0.5 eV off for Schottky and Frenkel pairs, nearly all in halides, and a like calculation of neutral oxygen vacancies was 0.8 eV off."}}, "run_times": {"this_property": ["Our DFT code, r²SCAN single point, 2 runs (8 atoms): 9 s (3×3×3 k-mesh) and 13 s (5×5×5 k-mesh) on 4 vCPUs (AMD EPYC).", "Our DFT code, r²SCAN single point with band energies, 3 runs (8 atoms, 3×3×3 k-mesh): from 11 s (bands at 15 k-points) to 17 s (bands at 51 k-points) on 4 vCPUs (AMD EPYC), summing to 43 s.", "Our DFT code, HSE06 single point with band energies (8 atoms, 3×3×3 k-mesh, bands at 6 k-points): 50 s on 16 vCPUs (AMD EPYC).", "Our DFT code, r²SCAN single point with band energies (8 atoms, 4×4×4 k-mesh, bands at 4 k-points): 12 s on 4 vCPUs (AMD EPYC).", "Our DFT code, r²SCAN DFPT Γ-point phonons, permittivity and Born charges with their ground state (8 atoms, 4×4×4 k-mesh, further k-points of its own for the field's response): 23 s on 16 vCPUs (AMD EPYC).", "pydefect, finite-size charge corrections, 21 runs: 2 to 4 s each on 4 vCPUs (Intel Xeon), summing to 46 s.", "Its runs, timed or not, include those on the perfect crystal, and any on an element, but not those behind its hull of competing phases."]}}